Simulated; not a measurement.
{"material": "amorphous SiO₂/largely crystalline HfO₂ with an oxide layer of 75% Mg and 25% Ba", "family": "dipole layers between amorphous silica and largely crystalline hafnia", "design": {"dopant": "Mg", "codopant": "Ba", "share": 25}, "added_cations_1e14_per_cm2": {"Ba": 1.81, "Mg": 5.44}, "method": "Learned potentials made this structure. NEP89 quenched the two films, and PET-MAD relaxed them, and then, with every mass set to 25 u, melted the middle of the stack at 5000 K, held it at 3200 K for 4.5 ps, cooled it to 1400 K in 9 ps and then to 100 K, and relaxed it. r²SCAN at 500 eV (PAW, Γ point, dipole correction) then relaxed it for up to 12 steps, towards 0.12 eV/Å. Atoms tagged 0 stayed where the potentials put them, and those tagged 2 moved as one body. The undoped stacks' and crystalline oxides' values were calculated beforehand in the DFT code, with the same PAW files. A threshold shift is the vacuum step of a blank, which is the same stack with a layer of HfO₂, less this stack's.", "check_against_measurements": "This method missed its check: for six elements, differences between mean shifts were 0.32 V off, where 0.25 was allowed and predicting no change gives 0.44. That supports a large change's direction, and not its size. The other quantities are unchecked. No measured shift was compared for Ba.", "limits": "There is no silicon channel, gate metal or fixed charge, and the layer was put at the interface by hand. The potentials have no explicit long-range electrostatics. PET-MAD's energies favour large dipoles more than r²SCAN's do, so it probably exaggerates differences between layers. The slab's free faces can set its gap. The melt's height is fixed by an assumed volume for each oxide, which the added thickness mostly repeats.", "note": "This is one small glass. Its step scatters from glass to glass by 0.6 to 1.2 V, depending on the layer, so only the mean of many is a prediction. A state's shares are as the DFT code divides it among the atoms, and another division would give other shares.", "zero_of_the_shifts": "The blank only adds HfO₂ to HfO₂, which should shift nothing, yet its vacuum step lies 0.26 ± 0.05 V from that of the stack with no layer, for an unknown cause. So the zero of these shifts is unsure by about that much, and those from the blank were mostly more negative than the measured ones.", "threshold_shift_of_all_cells_V": {"mean": -0.705, "standard_error": 0.079, "cells": 128, "mean_from_the_stack_with_no_layer": -0.441}, "r2SCAN": {"vacuum_step_hafnia_less_silica_eV": -2.656, "slab_gap_eV": 2.747, "highest_filled_state_shares": {"O": 0.95, "Si": 0.04, "Hf": 0.0, "Mg": 0.01, "Ba": 0.0}, "lowest_empty_state_shares": {"O": 0.4, "Si": 0.0, "Hf": 0.6, "Mg": 0.0, "Ba": 0.0}, "threshold_shift_V": 1.291, "largest_force_left_eV_per_angstrom": 0.08, "dopants": {"Ba": {"effective_coordination_number": 5.63, "oxygen_bond_angstrom": 2.732, "share_of_its_oxygens_on_Si": 0.71, "share_of_its_oxygens_on_Hf": 0.5}, "Mg": {"effective_coordination_number": 4.04, "oxygen_bond_angstrom": 1.993, "share_of_its_oxygens_on_Si": 0.54, "share_of_its_oxygens_on_Hf": 0.54}}, "Si_O_Si_bridges": 41, "oxygens_on_one_Si": 15, "O_O_bonds": 0}, "structure_from_the_learned_potentials": {"cell_angstrom": [10.5, 10.5, 29.0], "elements": "O O O O O Si Si O Si Si Si Si O O O O O O Si O O O Si O Si Si O Si Si O O O O O O Si O O O O Si O O O O Si Si Si O O O Si Si Si O O O O O O O Si O O O Si O O Si Si O O Hf O O O Hf Hf O O O O Hf O O Hf O O Hf O Hf O O O Hf O O O O O Hf Hf O O O O O O O Hf O O O O O O O Hf Hf Hf Hf O O O O O Hf O O Hf Hf O O Hf Hf O O Hf Hf O Hf Hf O O O Mg Mg O Ba Mg Mg O Mg Ba O O O O O Mg", "tags": "0001110111010010110000111011001110100011000101001010110000100111100011111221121121211121112222111222211222222112111211222111222222121121121112211111111111111111", "positions_angstrom": [[0.65, 7.372, 8.913], [7.923, 1.244, 9.142], [8.606, 9.774, 6.129], [2.95, 2.686, 13.534], [7.277, 2.876, 16.16], [7.649, 6.801, 10.336], [7.054, 9.508, 6.571], [6.223, 7.177, 11.077], [8.153, 2.834, 9.54], [5.391, 6.136, 12.029], [3.577, 5.791, 7.504], [8.582, 2.882, 15.157], [9.646, 9.429, 8.436], [1.666, 3.479, 5.577], [8.805, 7.925, 10.41], [0.365, 2.667, 7.675], [9.991, 4.518, 12.482], [2.972, 7.468, 11.114], [6.63, 6.561, 7.307], [2.725, 1.775, 7.198], [2.504, 6.864, 6.905], [7.392, 6.573, 8.751], [2.976, 9.779, 15.043], [3.59, 9.127, 13.606], [8.815, 7.141, 15.158], [6.426, 0.661, 8.879], [5.648, 0.641, 10.284], [8.254, 5.072, 12.814], [10.016, 9.482, 6.868], [9.395, 3.806, 5.804], [9.581, 3.286, 10.251], [8.207, 5.532, 11.184], [8.904, 6.402, 13.674], [0.58, 0.2, 6.685], [2.515, 0.524, 11.992], [1.262, 1.297, 7.688], [8.175, 3.65, 8.117], [7.003, 2.709, 5.878], [6.819, 3.022, 10.547], [4.289, 5.297, 11.134], [0.353, 3.848, 6.528], [1.536, 0.612, 9.117], [5.041, 6.431, 7.596], [4.096, 2.547, 11.144], [3.737, 4.37, 6.758], [3.066, 7.767, 12.818], [5.783, 1.675, 6.187], [3.136, 2.977, 6.193], [8.142, 3.824, 13.91], [4.432, 2.27, 5.46], [8.941, 1.317, 14.785], [7.929, 3.869, 6.531], [2.863, 5.868, 10.518], [2.772, 2.108, 12.04], [6.676, 9.743, 8.144], [6.801, 7.912, 6.402], [5.627, 1.62, 7.821], [6.175, 0.134, 5.745], [4.366, 6.774, 13.169], [0.434, 5.36, 7.145], [0.163, 8.031, 6.452], [10.153, 8.48, 9.648], [0.507, 9.138, 10.799], [6.474, 5.299, 12.913], [1.553, 7.619, 13.265], [0.928, 6.899, 7.358], [2.892, 5.455, 8.935], [7.207, 5.324, 6.42], [5.649, 2.007, 11.25], [0.286, 3.899, 11.198], [1.335, 2.722, 11.451], [1.407, 5.236, 11.05], [0.884, 4.879, 16.262], [1.51, 0.072, 21.527], [10.254, 8.177, 23.537], [6.652, 6.509, 19.791], [6.806, 7.455, 17.716], [3.257, 1.489, 22.011], [3.89, 0.601, 15.277], [3.006, 9.325, 19.137], [6.759, 0.119, 23.482], [3.134, 8.643, 16.206], [10.255, 6.737, 22.014], [8.646, 1.054, 17.666], [7.327, 7.064, 15.807], [8.357, 5.118, 19.496], [5.006, 7.852, 21.724], [5.347, 8.808, 18.393], [3.306, 2.578, 18.072], [4.961, 1.304, 17.946], [5.007, 9.325, 23.112], [8.518, 5.324, 21.528], [3.256, 0.12, 23.483], [8.503, 7.85, 21.726], [8.292, 10.287, 15.985], [3.246, 1.263, 19.9], [5.087, 3.757, 17.718], [6.753, 8.178, 23.54], [5.006, 2.603, 21.72], [6.758, 5.368, 23.483], [5.007, 4.075, 23.111], [1.62, 5.375, 19.449], [0.827, 4.054, 18.268], [10.259, 5.368, 23.487], [3.257, 5.37, 23.485], [3.257, 8.18, 23.538], [8.518, 0.072, 21.528], [1.509, 5.322, 21.528], [10.259, 0.118, 23.485], [1.444, 0.086, 19.374], [10.216, 1.24, 19.874], [8.507, 2.601, 21.725], [1.505, 10.452, 14.97], [3.35, 6.58, 19.828], [10.045, 6.5, 16.047], [1.506, 7.85, 21.727], [4.961, 6.39, 17.628], [3.465, 7.774, 17.926], [3.255, 6.74, 22.012], [6.754, 6.739, 22.014], [1.507, 9.325, 23.113], [8.471, 6.406, 18.051], [8.652, 3.45, 18.539], [2.576, 3.348, 16.373], [5.011, 0.076, 21.527], [10.259, 2.928, 23.535], [8.507, 9.324, 23.113], [6.755, 2.929, 23.536], [1.51, 2.6, 21.723], [1.509, 4.074, 23.112], [8.71, 10.41, 19.31], [3.259, 2.928, 23.537], [8.025, 9.094, 17.858], [4.992, 5.126, 19.32], [6.756, 1.491, 22.012], [10.278, 6.261, 19.877], [9.962, 3.428, 15.927], [8.51, 4.074, 23.112], [4.867, 10.466, 19.382], [6.82, 0.917, 19.726], [6.8, 2.572, 18.102], [10.258, 1.487, 22.011], [5.008, 5.325, 21.526], [6.592, 3.93, 19.7], [1.682, 6.562, 17.745], [0.643, 5.946, 13.238], [10.191, 7.426, 18.05], [5.972, 1.639, 12.76], [0.002, 10.075, 13.037], [10.224, 2.433, 17.944], [5.409, 0.443, 14.102], [3.229, 4.023, 19.491], [2.162, 10.026, 10.426], [4.537, 4.366, 14.817], [1.76, 5.197, 14.627], [6.571, 10.161, 15.379], [9.187, 8.736, 15.018], [1.565, 1.343, 17.859], [10.451, 9.249, 18.956], [2.294, 1.807, 15.118]]}, "structure_after_r2SCAN": {"cell_angstrom": [10.5, 10.5, 29.0], "elements": "O O O O O Si Si O Si Si Si Si O O O O O O Si O O O Si O Si Si O Si Si O O O O O O Si O O O O Si O O O O Si Si Si O O O Si Si Si O O O O O O O Si O O O Si O O Si Si O O Hf O O O Hf Hf O O O O Hf O O Hf O O Hf O Hf O O O Hf O O O O O Hf Hf O O O O O O O Hf O O O O O O O Hf Hf Hf Hf O O O O O Hf O O Hf Hf O O Hf Hf O O Hf Hf O Hf Hf O O O Mg Mg O Ba Mg Mg O Mg Ba O O O O O Mg", "tags": "0001110111010010110000111011001110100011000101001010110000100111100011111221121121211121112222111222211222222112111211222111222222121121121112211111111111111111", "positions_angstrom": [[0.65, 7.372, 8.913], [7.923, 1.244, 9.142], [8.606, 9.774, 6.129], [2.972, 2.603, 13.384], [7.122, 2.729, 15.932], [7.654, 6.771, 10.322], [7.054, 9.508, 6.571], [6.249, 7.163, 11.093], [8.143, 2.825, 9.521], [5.386, 6.104, 11.999], [3.577, 5.791, 7.504], [8.436, 2.67, 14.94], [9.646, 9.429, 8.436], [1.666, 3.479, 5.577], [8.828, 7.884, 10.431], [0.365, 2.667, 7.675], [9.959, 4.412, 12.385], [2.954, 7.426, 11.092], [6.63, 6.561, 7.307], [2.725, 1.775, 7.198], [2.504, 6.864, 6.905], [7.392, 6.573, 8.751], [2.792, 9.683, 14.955], [3.563, 9.095, 13.551], [8.695, 6.961, 14.97], [6.426, 0.661, 8.879], [5.663, 0.611, 10.291], [8.217, 4.926, 12.659], [10.016, 9.482, 6.868], [9.395, 3.806, 5.804], [9.594, 3.196, 10.198], [8.18, 5.423, 11.051], [8.83, 6.267, 13.492], [0.58, 0.2, 6.685], [2.677, 0.454, 11.885], [1.262, 1.297, 7.688], [8.175, 3.65, 8.117], [7.003, 2.709, 5.878], [6.822, 2.995, 10.552], [4.282, 5.269, 11.113], [0.353, 3.848, 6.528], [1.536, 0.612, 9.117], [5.041, 6.431, 7.596], [4.081, 2.57, 10.969], [3.737, 4.37, 6.758], [3.062, 7.702, 12.79], [5.783, 1.675, 6.187], [3.136, 2.977, 6.193], [8.064, 3.616, 13.68], [4.432, 2.27, 5.46], [8.709, 1.09, 14.591], [7.929, 3.869, 6.531], [2.857, 5.829, 10.508], [2.803, 2.051, 11.884], [6.676, 9.743, 8.144], [6.801, 7.912, 6.402], [5.627, 1.62, 7.821], [6.175, 0.134, 5.745], [4.386, 6.756, 13.14], [0.434, 5.36, 7.145], [0.163, 8.031, 6.452], [10.15, 8.464, 9.632], [0.539, 9.102, 10.77], [6.454, 5.188, 12.807], [1.563, 7.535, 13.264], [0.928, 6.899, 7.358], [2.892, 5.455, 8.935], [7.207, 5.324, 6.42], [5.61, 2.009, 11.201], [0.296, 3.81, 11.129], [1.333, 2.62, 11.357], [1.405, 5.168, 11.026], [0.772, 4.649, 16.023], [1.338, -0.29, 21.268], [10.083, 7.815, 23.278], [6.48, 6.191, 19.54], [6.629, 7.159, 17.476], [3.086, 1.126, 21.751], [3.688, 0.514, 15.25], [2.825, 9.004, 18.932], [6.587, -0.243, 23.223], [2.892, 8.5, 16.07], [10.084, 6.375, 21.754], [8.395, 0.803, 17.424], [7.192, 6.833, 15.581], [8.212, 4.832, 19.234], [4.834, 7.49, 21.464], [5.154, 8.492, 18.162], [3.17, 2.25, 17.785], [4.855, 0.99, 17.723], [4.835, 8.963, 22.853], [8.346, 4.961, 21.268], [3.085, -0.243, 23.224], [8.332, 7.487, 21.466], [7.992, 10.043, 15.734], [3.077, 0.945, 19.634], [4.94, 3.444, 17.454], [6.581, 7.816, 23.281], [4.835, 2.241, 21.461], [6.586, 5.006, 23.223], [4.835, 3.712, 22.852], [1.456, 5.051, 19.192], [0.602, 3.777, 18.048], [10.088, 5.006, 23.228], [3.085, 5.008, 23.226], [3.086, 7.817, 23.279], [8.346, -0.29, 21.268], [1.337, 4.96, 21.269], [10.087, -0.245, 23.226], [1.264, -0.218, 19.099], [10.042, 0.918, 19.618], [8.335, 2.238, 21.466], [1.338, 10.353, 14.742], [3.2, 6.253, 19.579], [9.912, 6.312, 15.858], [1.334, 7.488, 21.468], [4.797, 6.088, 17.363], [3.301, 7.482, 17.697], [3.084, 6.377, 21.753], [6.583, 6.377, 21.754], [1.335, 8.962, 22.854], [8.316, 6.158, 17.826], [8.506, 3.161, 18.305], [2.408, 3.164, 16.189], [4.84, -0.286, 21.268], [10.087, 2.565, 23.275], [8.336, 8.961, 22.853], [6.583, 2.567, 23.277], [1.338, 2.238, 21.464], [1.338, 3.711, 22.853], [8.521, 10.122, 19.044], [3.087, 2.566, 23.278], [7.768, 8.854, 17.612], [4.822, 4.806, 19.045], [6.584, 1.128, 21.752], [10.118, 5.962, 19.638], [9.834, 3.168, 15.689], [8.338, 3.712, 22.853], [4.696, 10.154, 19.138], [6.652, 0.609, 19.527], [6.661, 2.284, 17.872], [10.086, 1.125, 21.752], [4.836, 4.962, 21.267], [6.434, 3.631, 19.441], [1.541, 6.253, 17.501], [0.604, 5.899, 13.06], [10.062, 7.134, 17.794], [5.786, 1.654, 12.75], [-0.231, 10.034, 12.871], [10.061, 2.157, 17.645], [5.052, 0.217, 13.818], [3.064, 3.697, 19.2], [2.196, 9.96, 10.357], [4.77, 3.955, 14.633], [1.608, 4.978, 14.402], [6.305, 9.922, 15.044], [9.016, 8.562, 14.827], [1.394, 1.06, 17.606], [10.258, 8.964, 18.658], [2.127, 1.715, 14.853]]}, "run_times": ["melt and quench of 2 cells with the learned potential PET-MAD, 64 runs (160 atoms): 1,922 to 4,741 s each on 4 vCPUs (AMD EPYC, Intel Xeon).", "r²SCAN relaxation, 128 runs (160 atoms): 96 to 1,049 s each on 16 vCPUs (AMD EPYC, Intel Xeon).", "HSE06 single point, 4 runs (160 atoms): 416 to 700 s each on 16 vCPUs (AMD EPYC, Intel Xeon)."]}